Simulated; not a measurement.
{"formula": "ZnGaAlO4", "space_group": "Imma", "property": "lattice thermal conductivity", "of": {"temperature_K": 300}, "method": {"name": "the phonons' Boltzmann equation with three-phonon, four-phonon and isotope scattering, and wave-like tunnelling between branches, on forces from r²SCAN", "program": "The DFT code, phono3py 4.13 and FourPhonon 1.3, with our own scripts for the force constants", "known_error": "In our test of r²SCAN near 300 K on 44 crystals that are bonded in three dimensions, it lay typically 13% above single crystals' measured values and 50% above polycrystals', and one in ten was off by a factor of 2."}, "notes": ["Ga and Al are ordered here on sites with like surroundings, over which a real sample may mix them at random. The conductivity is the ordered model's. Scattering by disorder is left out, so the disordered alloy's may be several times lower, above all where it mixes unlike masses.", "The conductivity is a mean over directions, for the perfect lattice as it is at 0 K, whether or not that survives to this temperature.", "The force constants were fitted to the forces in 100 randomly displaced supercells, with Born charges found by perturbation theory with r²SCAN.", "The strongest bonds set the cubic forces' share, which says little of a loosely held atom.", "The carriers' medians are weighted by the heat that each mode carries, and that of the free path needn't be the product of the other two. These medians follow whichever modes still carry the heat, so more scattering can raise them.", "Branches are counted from the lowest at each wavevector.", "The phonons' mesh has 490 wavevectors, and a listed mode's share of the heat is that of all its equivalent wavevectors together. The modes nearest Γ also stand for the longer waves that the mesh misses, so their shares, and those of the lowest frequencies, depend on the mesh.", "Tunnelling between branches is in the conductivity, and is left out of the shares of the heat and of the medians.", "The grains' walls are taken to scatter every phonon. The values by axis within one grain have the bulk crystal's tunnelling.", "An element's sites are numbered in the order in which the structure lists them.", "Wavevectors q are in the reciprocal axes of the conventional cell.", "The remaining notes are on the crystal's structure and ground state.", "The gap in r²SCAN is typically 20 to 30% too narrow, by our tests."], "structure": {"cell": {"a": 5.76, "b": 5.835, "c": 8.22}, "sites": [["Zn", "4e", 0, 0.25, 0.6266], ["Ga", "4a", 0, 0, 0], ["Al", "4c", 0.25, 0.25, 0.25], ["O", "8h", 0, 0.0309, 0.2414], ["O", "8i", 0.2298, 0.25, 0.0176]], "relaxed_in": "r²SCAN", "starting_structure": "a calculated one from the Alexandria database"}, "values": {"conductivity_W_per_m_K": 24, "conductivity_by_axis_W_per_m_K": {"a": 24, "b": 24, "c": 23}, "isotopically_pure_conductivity_W_per_m_K": 24, "conductivity_in_100_nm_grains_W_per_m_K": 11, "conductivity_by_axis_within_one_100_nm_grain_W_per_m_K": {"a": 12, "b": 11, "c": 9.5}, "frequency_below_which_heat_is_carried_in_100_nm_grains_cm-1": {"50%": 108, "90%": 309}, "percent_of_heat_by_the_lowest_three_branches_in_100_nm_grains": 71, "lattice_thermal_diffusivity_mm2_per_s": 7.9, "isochoric_heat_capacity_MJ_per_m3_K": 3.01, "heat_carriers": {"median_free_path_nm": 130, "median_speed_km_per_s": 4.2, "median_lifetime_ps": 30, "percent_of_heat_capacity_that_carries_half_the_heat": 0.58}, "frequency_below_which_heat_is_carried_cm-1": {"50%": 82, "90%": 222}, "percent_of_heat_by_frequency_cm-1": {"0 to 50": 20, "50 to 100": 45, "100 to 150": 22, "150 to 200": 2, "200 to 250": 3, "250 to 300": 3, "over 300": 5}, "percent_of_heat_by_branch": {"1": 25, "2": 36, "3": 25, "4": 1, "5": 0, "6": 0, "7 to 42": 12}, "modes_that_carry_the_most_heat": [{"branch": 3, "at": "q = (0, 1/7, 0)", "equivalent_wavevectors": 2, "frequency_cm-1": 66, "speed_km_per_s": 8.0, "lifetime_ps": 70, "percent_of_heat": 4.2}, {"branch": 2, "at": "q = (0, 0, 1/5)", "equivalent_wavevectors": 2, "frequency_cm-1": 40, "speed_km_per_s": 4.8, "lifetime_ps": 150, "percent_of_heat": 3.3}, {"branch": 2, "at": "q = (1/7, 0, 0)", "equivalent_wavevectors": 2, "frequency_cm-1": 41, "speed_km_per_s": 4.8, "lifetime_ps": 140, "percent_of_heat": 3.2}, {"branch": 2, "at": "q = (0, 1/7, 0)", "equivalent_wavevectors": 2, "frequency_cm-1": 40, "speed_km_per_s": 4.9, "lifetime_ps": 140, "percent_of_heat": 3.1}, {"branch": 3, "at": "q = (0, 1/7, 1/5)", "equivalent_wavevectors": 4, "frequency_cm-1": 94, "speed_km_per_s": 7.6, "lifetime_ps": 32, "percent_of_heat": 3.0}, {"branch": 2, "at": "q = (1/7, 1/7, 1/5)", "equivalent_wavevectors": 8, "frequency_cm-1": 69, "speed_km_per_s": 4.5, "lifetime_ps": 50, "percent_of_heat": 3.0}, {"branch": 1, "at": "q = (0, 0, 1/5)", "equivalent_wavevectors": 2, "frequency_cm-1": 40, "speed_km_per_s": 4.7, "lifetime_ps": 140, "percent_of_heat": 3.0}, {"branch": 3, "at": "q = (1/7, 0, 0)", "equivalent_wavevectors": 2, "frequency_cm-1": 65, "speed_km_per_s": 7.5, "lifetime_ps": 52, "percent_of_heat": 2.9}], "heat_capacity_weighted_anharmonic_linewidth_percent_of_frequency": 1.2, "cubic_forces_at_classical_thermal_displacements_percent_of_harmonic": 13, "four_phonon_percent_of_heat_carrying_phonons_scattering": 3, "tunnelling_percent_of_conductivity": 2}, "ground_state": {"method": "r²SCAN", "program": "dft", "energy_above_hull_meV_per_atom": 8, "magnetic_order": "none"}, "notes_on_the_results": {"notes": ["The conductivity would be 3% higher without four-phonon scattering, and unchanged in the relaxation-time approximation.", "Our own correction for the longest sound waves, which phono3py's mesh samples poorly, gives 18% of the conductivity.", "Tunnelling isn't calculated again for the mean values without four-phonon scattering, with one isotope of each element and in grains, but is held at 0.44 W/(m K).", "By the fitted force constants, the lowest optical mode at Γ is 154 cm⁻¹, with 80% of its kinetic energy on Ga and 12% on Al; and the lowest mode of the waves that double the cell, at q = (1/2, 0, 1/2), is 102 cm⁻¹, moving the atoms mostly along b, with 52% of its kinetic energy on Ga, 23% on Zn and 20% on O (13% on O2).", "A separate calculation of its harmonic spectrum, by frozen waves, found no imaginary mode at its own wavevectors."]}, "run_times": {"this_property": ["Drawing of randomly displaced supercells: 3 s on 4 vCPUs (AMD EPYC).", "r²SCAN single point, 18 runs (42 atoms): from 14 s (9 k-points) to 21 s (12 k-points) on 4 vCPUs (AMD EPYC), summing to 5.5 min.", "r²SCAN single point, 86 runs: from 7 s (56 atoms, 9 k-points) to 18 s (70 atoms, 9 k-points) on 16 vCPUs (AMD EPYC), summing to 16 min.", "r²SCAN DFPT permittivity and Born charges with their ground state (14 atoms, 4×4×4 k-mesh, further k-points of its own for the field's response): 10 s on 16 vCPUs (AMD EPYC).", "phono3py and FourPhonon, phonon Boltzmann transport with three-phonon scattering and randomly sampled four-phonon processes, after a fit of force constants to given forces (14 atoms, 490 three-phonon q-points): 3.6 min on 16 vCPUs (AMD EPYC).", "Together these used 5.8 vCPU-hours."]}}